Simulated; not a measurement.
{"material": "amorphous Al₀.₉Ta₀.₁O₁.₁₆N₀.₂₉ on monolayer WS₂", "family": "amorphous insulators on monolayer channels", "design": {"channel": "WS2", "host": "Al", "guest": "Ta", "share": 0.1, "nitrogen": 0.2}, "what": "one periodic stack of amorphous Al₀.₉Ta₀.₁O₁.₁₆N₀.₂₉ and monolayer WS₂, with two interfaces", "formula": "Al51Ta6W12H8N17O70S24", "method": "A stack is periodic, with one perfect trigonal prismatic sheet of 12 formula units between the two faces of a film of the insulator. The film was melted and quenched alone by the learned potential PET-MAD, with every mass set to 25 u, and four hydrogens on each face, which extra anions balance (two H₂O in an oxide). Restraints kept it within 21 Å, the anions apart, and each hydrogen on an anion near its face. That potential, with D3's dispersion, laid the sheet on the film and set the stack's height. Then r²SCAN+rVV10 relaxed its atoms for up to about eight steps at Γ, and r²SCAN at one other k-point lined up the sheet and the film's middle by the potentials at their atoms. The insulator's edges are medians over 6 cells of the glass alone, which PET-MAD quenched and r²SCAN relaxed. They are from PBE0 with 1/ε∞ of exact exchange, in one snapshot of PET-MAD's zero-point and 300 K vibrations. The sheet is cut from the 2H crystal, as r²SCAN+rVV10 relaxes that. Its edges are the free sheet's in HSE06, each moved as spin–orbit coupling moves r²SCAN's. The code is our DFT code, but for the crystal, the spin–orbit shifts and the glass's ε∞, which are VASP's.", "check_against_measurements": {"summary": "This method failed its check, against 20 barriers for holes by photoemission on MoS₂ and WS₂ of one or more layers. A change of insulator was 1.31 eV off (root mean square), where 0.5 was allowed and predicting no change gives 1.28. The values were 1.0 eV off, and the worst, one each of TiO₂ and ZnO, 2.5 eV. Three changes of channel on silica were 0.95 eV off, against 0.57. Six conduction edges by internal photoemission were from 0.4 eV too low to 1.4 eV too high. These figures are from before hydrogen was tethered to the anions in the melt. The channel's gap, which the barrier for electrons subtracts, is unchecked, as are the density, the permittivity and the bonds.", "properties": {}}, "caveats": ["The barriers rest on the dipoles of the film's faces, which the potential and the assumed amount of hydrogen set, and the standard errors leave that out. The potential feels no long-range field, and nothing keeps a film unpolarised. So a stack's barriers are for the film's middle, between faces whose own can differ by 2 eV. An insulator that is grown on a sheet may meet it quite differently, and its screening of the sheet's gap isn't included.", "A stack has a gap if r²SCAN gives it over 0.3 eV at its one k-point. The others are averaged in, and the mean is unsound if they are the majority.", "By our own rule, a cell is partly crystallised if its cations' strongest Bragg peak is over half a perfect crystal's. Glassy ones have 0.15 to 0.4 of it, and some lie between.", "The hybrid's gaps of these glasses can miss those of real films by about 2 eV either way. Silica's is 9.9 eV against a measured 8.9 (Afanas'ev and Stesmans, 2000).", "The quick quench leaves defects in some films, such as molecules of water, or silicon with under four anions."], "against_photoemission": "This very pair wasn't compared. In the check's Al₂O₃ on monolayer WS₂, the barrier for holes is 0.32 eV above one group's measured value. Nitrogen moves the valence edge, and this design may miss by another amount.", "this_stack": {"electron_barrier_ev": 1.611, "hole_barrier_ev": 2.151, "r2scan_gap_at_one_k_point_ev": 1.369}, "mean_of_all_stacks": {"electron_barrier_ev": 1.602, "hole_barrier_ev": 2.16, "percent_with_a_gap": 100.0}, "partly_crystallised": false, "strongest_bragg_peak_of_the_cations": 0.196, "closest_pair_across_without_hydrogen": {"atoms": "S–O", "angstrom": 2.8}, "hydrogens_on_no_anion": 0, "oxygens_with_two_or_more_hydrogens": 0, "quench_ps": 14.1, "structure_from_learned_potential": {"lattice_angstrom": [[10.97, 0.0, 0.0], [-5.485, 9.5, 0.0], [0.0, 0.0, 24.983]], "sites_fractional": [["W", 0.1441, 0.642, 0.0629], ["S", 0.8105, 0.3085, 0.0005], ["S", 0.8115, 0.3066, 0.1249], ["W", 0.3116, 0.9762, 0.0637], ["S", 0.9762, 0.642, 0.0003], ["S", 0.9783, 0.6422, 0.1259], ["W", 0.1454, 0.143, 0.0643], ["S", 0.8107, 0.8086, 0.0016], ["S", 0.812, 0.8098, 0.1267], ["W", 0.312, 0.4756, 0.0644], ["S", 0.9791, 0.1415, 0.0009], ["S", 0.9785, 0.1429, 0.1261], ["W", 0.4786, 0.8089, 0.0638], ["S", 0.1467, 0.4754, 0.0007], ["S", 0.1428, 0.4746, 0.1251], ["W", 0.4789, 0.3087, 0.065], ["S", 0.145, 0.977, 0.0014], ["S", 0.1441, 0.9754, 0.1264], ["W", 0.6454, 0.6425, 0.0645], ["S", 0.3151, 0.3104, 0.0033], ["S", 0.3116, 0.3091, 0.1275], ["W", 0.8118, 0.9757, 0.0637], ["S", 0.4787, 0.6412, 0.0018], ["S", 0.4777, 0.6424, 0.1267], ["W", 0.644, 0.1407, 0.0632], ["S", 0.3124, 0.81, 0.0016], ["S", 0.3108, 0.8086, 0.1259], ["W", 0.8118, 0.4755, 0.0634], ["S", 0.4781, 0.1439, 0.0011], ["S", 0.4784, 0.1415, 0.1261], ["W", 0.9776, 0.8087, 0.0636], ["S", 0.6435, 0.4745, 0.0023], ["S", 0.6467, 0.476, 0.1271], ["W", 0.9785, 0.3081, 0.0627], ["S", 0.6449, 0.9751, 0.0007], ["S", 0.6451, 0.9756, 0.1259], ["O", 0.3248, 0.5041, 0.4281], ["O", 0.5965, 0.5174, 0.5336], ["O", 0.8368, 0.2564, 0.4159], ["Al", 0.4657, 0.1284, 0.5956], ["O", 0.7034, 0.3958, 0.3908], ["O", 0.8472, 0.0212, 0.6179], ["O", 0.9803, 0.2164, 0.8429], ["Al", 0.7314, 0.7447, 0.2786], ["Ta", 0.0209, 0.8406, 0.7034], ["O", 0.8314, 0.7067, 0.7093], ["Al", 0.2927, 0.5704, 0.5469], ["N", 0.299, 0.2558, 0.5093], ["O", 0.9086, 0.8807, 0.2687], ["Al", 0.5826, 0.7146, 0.7995], ["O", 0.757, 0.6367, 0.896], ["O", 0.9856, 0.6792, 0.421], ["Al", 0.098, 0.4157, 0.7032], ["Al", 0.7188, 0.9501, 0.7351], ["Al", 0.7578, 0.3468, 0.545], ["O", 0.5946, 0.5584, 0.8004], ["Al", 0.5889, 0.8525, 0.4808], ["O", 0.1931, 0.505, 0.8577], ["O", 0.4919, 0.3646, 0.8913], ["O", 0.5727, 0.2416, 0.5368], ["N", 0.492, 0.4604, 0.6923], ["O", 0.7378, 0.2369, 0.3187], ["N", 0.6895, 0.311, 0.6898], ["Al", 0.1346, 0.0236, 0.3984], ["N", 0.5307, 0.9901, 0.5964], ["O", 0.1411, 0.3538, 0.345], ["Al", 0.5157, 0.3063, 0.6776], ["Ta", 0.5962, 0.173, 0.7484], ["O", 0.8695, 0.1319, 0.2473], ["O", 0.132, 0.3998, 0.5433], ["O", 0.0461, 0.9951, 0.6674], ["Al", 0.1984, 0.0553, 0.5243], ["Al", 0.7594, 0.198, 0.2502], ["O", 0.3475, 0.3792, 0.27], ["O", 0.2521, 0.7005, 0.5735], ["Al", 0.3572, 0.6617, 0.857], ["O", 0.3952, 0.6274, 0.3314], ["O", 0.4317, 0.8952, 0.4857], ["N", 0.1845, 0.9587, 0.4607], ["O", 0.4934, 0.4189, 0.433], ["O", 0.0669, 0.465, 0.4145], ["Al", 0.4747, 0.3364, 0.5396], ["O", 0.1212, 0.9095, 0.7671], ["Al", 0.2925, 0.3227, 0.4367], ["Al", 0.9099, 0.6418, 0.884], ["Al", 0.4592, 0.9979, 0.2675], ["Ta", 0.2534, 0.8999, 0.8175], ["O", 0.9189, 0.5333, 0.3396], ["O", 0.9311, 0.513, 0.8578], ["O", 0.1181, 0.8991, 0.3494], ["N", 0.8312, 0.2597, 0.5869], ["Al", 0.2177, 0.697, 0.2749], ["O", 0.2892, 0.0579, 0.8605], ["Al", 0.5231, 0.8004, 0.3071], ["O", 0.6015, 0.0097, 0.7129], ["Al", 0.0577, 0.7133, 0.3485], ["Al", 0.1231, 0.2413, 0.5174], ["O", 0.099, 0.7763, 0.6537], ["Al", 0.1743, 0.6747, 0.6405], ["Al", 0.3776, 0.878, 0.5534], ["O", 0.3761, 0.5271, 0.6002], ["O", 0.4445, 0.2819, 0.6088], ["O", 0.5925, 0.1021, 0.226], ["Al", 0.8571, 0.9078, 0.5639], ["Al", 0.5066, 0.5844, 0.4516], ["Al", 0.0674, 0.5314, 0.8192], ["O", 0.3423, 0.8131, 0.8757], ["O", 0.4888, 0.2667, 0.7559], ["O", 0.5312, 0.3092, 0.318], ["N", 0.4992, 0.128, 0.4126], ["O", 0.7256, 0.9485, 0.5298], ["N", 0.0325, 0.49, 0.6498], ["O", 0.5127, 0.6587, 0.8733], ["O", 0.392, 0.8175, 0.2603], ["N", 0.9003, 0.7811, 0.5281], ["O", 0.8002, 0.3837, 0.2405], ["Al", 0.9026, 0.2205, 0.7848], ["O", 0.2314, 0.5545, 0.2442], ["Al", 0.5847, 0.539, 0.8739], ["Ta", 0.6543, 0.1195, 0.3829], ["O", 0.1674, 0.7032, 0.795], ["Al", 0.467, 0.9561, 0.6663], ["N", 0.2978, 0.3282, 0.8063], ["Al", 0.6589, 0.6565, 0.6812], ["O", 0.9444, 0.9181, 0.4187], ["O", 0.197, 0.2435, 0.9026], ["O", 0.0923, 0.2374, 0.4484], ["Ta", 0.8959, 0.4696, 0.4201], ["O", 0.0663, 0.8063, 0.8768], ["Al", 0.4097, 0.6995, 0.7218], ["Al", 0.3232, 0.4233, 0.6593], ["N", 0.3054, 0.0319, 0.2544], ["O", 0.1129, 0.106, 0.288], ["O", 0.0437, 0.0672, 0.5442], ["O", 0.7296, 0.587, 0.2871], ["O", 0.7125, 0.8979, 0.8064], ["O", 0.8442, 0.4526, 0.4911], ["N", 0.6011, 0.7599, 0.7199], ["Al", 0.9314, 0.054, 0.2899], ["O", 0.2818, 0.5272, 0.7044], ["O", 0.7928, 0.4861, 0.5927], ["O", 0.6498, 0.7528, 0.4366], ["Al", 0.979, 0.1103, 0.6694], ["O", 0.5615, 0.7009, 0.2521], ["Al", 0.7778, 0.6271, 0.5653], ["Al", 0.0249, 0.3501, 0.6028], ["Al", 0.3362, 0.2379, 0.8624], ["Al", 0.1596, 0.3263, 0.8463], ["O", 0.6694, 0.9787, 0.4235], ["N", 0.4651, 0.6724, 0.5129], ["Al", 0.9842, 0.8118, 0.464], ["O", 0.4164, 0.9966, 0.7781], ["O", 0.1969, 0.6723, 0.3463], ["Al", 0.0007, 0.2626, 0.3944], ["Al", 0.2327, 0.5356, 0.3736], ["O", 0.5452, 0.9722, 0.3282], ["Al", 0.3925, 0.5495, 0.2674], ["Al", 0.4552, 0.4088, 0.767], ["N", 0.7048, 0.7138, 0.6095], ["O", 0.9011, 0.0874, 0.3594], ["Al", 0.4861, 0.2852, 0.3878], ["Al", 0.3643, 0.9906, 0.4524], ["Ta", 0.7256, 0.4244, 0.31], ["O", 0.431, 0.0963, 0.6688], ["Al", 0.5459, 0.6301, 0.57], ["O", 0.7349, 0.2073, 0.7958], ["Al", 0.8339, 0.3995, 0.6445], ["Al", 0.234, 0.2682, 0.3181], ["N", 0.2801, 0.2053, 0.3811], ["O", 0.092, 0.753, 0.2714], ["Al", 0.1047, 0.9308, 0.2795], ["O", 0.02, 0.4046, 0.7651], ["O", 0.3088, 0.0009, 0.5589], ["O", 0.3394, 0.7782, 0.6776], ["O", 0.6963, 0.8334, 0.332], ["N", 0.119, 0.2939, 0.6528], ["Al", 0.7822, 0.9079, 0.3953], ["N", 0.8879, 0.1072, 0.729], ["Al", 0.7256, 0.0597, 0.5848], ["O", 0.414, 0.7049, 0.7909], ["H", 0.3448, 0.1377, 0.2597], ["H", 0.8027, 0.426, 0.2063], ["H", 0.1747, 0.4931, 0.2154], ["H", 0.303, 0.0253, 0.2134], ["H", 0.1135, 0.1677, 0.9183], ["H", 0.771, 0.9534, 0.8357], ["H", 0.3551, 0.8473, 0.912], ["H", 0.0755, 0.8886, 0.8943]]}, "structure_after_r2scan": {"lattice_angstrom": [[10.97, 0.0, 0.0], [-5.485, 9.5, 0.0], [0.0, 0.0, 24.983]], "sites_fractional": [["W", 0.1242, 0.5866, 0.0665], ["S", 0.7907, 0.2539, 0.0036], ["S", 0.7918, 0.2524, 0.1285], ["W", 0.2905, 0.9205, 0.0663], ["S", 0.9569, 0.5885, 0.0039], ["S", 0.9582, 0.5873, 0.1295], ["W", 0.1255, 0.0883, 0.0672], ["S", 0.7903, 0.755, 0.0054], ["S", 0.7909, 0.7547, 0.131], ["W", 0.2912, 0.4199, 0.0674], ["S", 0.9579, 0.0861, 0.004], ["S", 0.9591, 0.0886, 0.1298], ["W", 0.4582, 0.754, 0.0675], ["S", 0.1257, 0.4206, 0.0036], ["S", 0.1227, 0.4191, 0.1293], ["W", 0.4591, 0.2546, 0.0675], ["S", 0.1232, 0.921, 0.0042], ["S", 0.1247, 0.9213, 0.1299], ["W", 0.6249, 0.5872, 0.068], ["S", 0.2945, 0.2547, 0.0055], ["S", 0.2919, 0.2539, 0.1307], ["W", 0.791, 0.9211, 0.0678], ["S", 0.4583, 0.5867, 0.0049], ["S", 0.4566, 0.5865, 0.1304], ["W", 0.6239, 0.0863, 0.0665], ["S", 0.2918, 0.7533, 0.0042], ["S", 0.2899, 0.7539, 0.1294], ["W", 0.7908, 0.4207, 0.0668], ["S", 0.4578, 0.088, 0.0035], ["S", 0.4569, 0.0858, 0.1285], ["W", 0.9568, 0.7546, 0.0676], ["S", 0.6248, 0.4215, 0.0045], ["S", 0.6253, 0.4204, 0.1307], ["W", 0.9584, 0.2536, 0.0661], ["S", 0.6245, 0.9196, 0.0042], ["S", 0.624, 0.9214, 0.1304], ["O", 0.3316, 0.5175, 0.4269], ["O", 0.6032, 0.5312, 0.5331], ["O", 0.8457, 0.271, 0.4142], ["Al", 0.4725, 0.1423, 0.595], ["O", 0.7103, 0.4056, 0.3896], ["O", 0.8525, 0.0357, 0.6167], ["O", 0.9817, 0.229, 0.8427], ["Al", 0.74, 0.7595, 0.2776], ["Ta", 0.0234, 0.8525, 0.7019], ["O", 0.8346, 0.7171, 0.7089], ["Al", 0.2984, 0.584, 0.546], ["N", 0.306, 0.2693, 0.508], ["O", 0.9166, 0.896, 0.2671], ["Al", 0.5826, 0.7259, 0.7999], ["O", 0.7511, 0.6401, 0.8965], ["O", 0.994, 0.6934, 0.4207], ["Al", 0.1032, 0.4276, 0.702], ["Al", 0.721, 0.9608, 0.7352], ["Al", 0.7641, 0.3614, 0.5443], ["O", 0.5927, 0.5687, 0.8015], ["Al", 0.5945, 0.8666, 0.4796], ["O", 0.1915, 0.5192, 0.8569], ["O", 0.4848, 0.3737, 0.8932], ["O", 0.5794, 0.2549, 0.5361], ["N", 0.4954, 0.4717, 0.6923], ["O", 0.7451, 0.2504, 0.3169], ["N", 0.6938, 0.3226, 0.689], ["Al", 0.1408, 0.038, 0.3974], ["N", 0.5357, 0.0032, 0.5958], ["O", 0.1494, 0.3688, 0.3431], ["Al", 0.52, 0.3187, 0.6772], ["Ta", 0.6005, 0.1859, 0.7477], ["O", 0.8862, 0.155, 0.2463], ["O", 0.1381, 0.4131, 0.5424], ["O", 0.0476, 0.0051, 0.665], ["Al", 0.2043, 0.0691, 0.5237], ["Al", 0.7704, 0.2148, 0.2483], ["O", 0.3536, 0.3937, 0.2681], ["O", 0.2574, 0.7139, 0.5725], ["Al", 0.356, 0.6762, 0.8564], ["O", 0.4045, 0.641, 0.3306], ["O", 0.4368, 0.9081, 0.4846], ["N", 0.1907, 0.9731, 0.4598], ["O", 0.5019, 0.4346, 0.4314], ["O", 0.075, 0.4794, 0.4132], ["Al", 0.4818, 0.3502, 0.5389], ["O", 0.1221, 0.924, 0.7658], ["Al", 0.3007, 0.3368, 0.4357], ["Al", 0.8999, 0.648, 0.8761], ["Al", 0.4673, 0.0106, 0.2668], ["Ta", 0.2523, 0.9132, 0.8162], ["O", 0.9263, 0.5471, 0.3394], ["O", 0.9224, 0.5201, 0.8506], ["O", 0.1233, 0.9122, 0.3487], ["N", 0.8366, 0.2738, 0.5864], ["Al", 0.2244, 0.7106, 0.274], ["O", 0.2852, 0.0672, 0.8611], ["Al", 0.5316, 0.8142, 0.3063], ["O", 0.6044, 0.0213, 0.7129], ["Al", 0.0656, 0.7275, 0.3483], ["Al", 0.1299, 0.2555, 0.516], ["O", 0.104, 0.7883, 0.6533], ["Al", 0.1789, 0.6871, 0.6396], ["Al", 0.3829, 0.8913, 0.5525], ["O", 0.3811, 0.5403, 0.5994], ["O", 0.4516, 0.2955, 0.6081], ["O", 0.6022, 0.1147, 0.226], ["Al", 0.864, 0.9229, 0.563], ["Al", 0.513, 0.5992, 0.4507], ["Al", 0.0671, 0.5434, 0.8167], ["O", 0.3409, 0.8281, 0.8751], ["O", 0.4937, 0.2799, 0.7558], ["O", 0.5396, 0.3244, 0.317], ["N", 0.5059, 0.1411, 0.4115], ["O", 0.731, 0.9629, 0.5287], ["N", 0.0377, 0.5019, 0.6487], ["O", 0.5096, 0.6703, 0.8738], ["O", 0.3994, 0.8294, 0.2593], ["N", 0.907, 0.7955, 0.528], ["O", 0.8123, 0.4, 0.2395], ["Al", 0.9054, 0.2316, 0.7839], ["O", 0.2365, 0.5672, 0.243], ["Al", 0.5775, 0.5476, 0.8749], ["Ta", 0.662, 0.135, 0.3816], ["O", 0.1684, 0.7164, 0.7941], ["Al", 0.4712, 0.9686, 0.6658], ["N", 0.297, 0.3377, 0.806], ["Al", 0.6621, 0.668, 0.6811], ["O", 0.9501, 0.9314, 0.4181], ["O", 0.1927, 0.256, 0.9031], ["O", 0.1005, 0.2522, 0.4469], ["Ta", 0.9038, 0.4832, 0.4194], ["O", 0.0567, 0.8119, 0.8736], ["Al", 0.4129, 0.712, 0.7215], ["Al", 0.3277, 0.4358, 0.6585], ["N", 0.3125, 0.0432, 0.2541], ["O", 0.122, 0.1198, 0.2875], ["O", 0.0498, 0.0819, 0.5428], ["O", 0.7389, 0.6024, 0.2867], ["O", 0.7142, 0.9089, 0.8069], ["O", 0.8507, 0.4664, 0.4903], ["N", 0.6039, 0.7708, 0.7204], ["Al", 0.9413, 0.0699, 0.2886], ["O", 0.2865, 0.5397, 0.7038], ["O", 0.7985, 0.4997, 0.5923], ["O", 0.6549, 0.7678, 0.435], ["Al", 0.983, 0.1222, 0.6689], ["O", 0.57, 0.7158, 0.251], ["Al", 0.7841, 0.6418, 0.5653], ["Al", 0.0303, 0.3619, 0.6018], ["Al", 0.3314, 0.2473, 0.8628], ["Al", 0.1609, 0.3412, 0.8455], ["O", 0.6781, 0.9955, 0.4226], ["N", 0.4706, 0.6851, 0.5117], ["Al", 0.9908, 0.8257, 0.4636], ["O", 0.4156, 0.0092, 0.7771], ["O", 0.2054, 0.6868, 0.3455], ["Al", 0.0089, 0.2772, 0.3928], ["Al", 0.241, 0.5499, 0.3725], ["O", 0.5518, 0.9849, 0.3277], ["Al", 0.4013, 0.5649, 0.266], ["Al", 0.4555, 0.4187, 0.7671], ["N", 0.7093, 0.727, 0.6093], ["O", 0.9098, 0.1023, 0.358], ["Al", 0.4948, 0.2999, 0.3869], ["Al", 0.37, 0.004, 0.4513], ["Ta", 0.7338, 0.4383, 0.3087], ["O", 0.4364, 0.1098, 0.6683], ["Al", 0.5516, 0.6432, 0.5689], ["O", 0.7378, 0.2185, 0.7955], ["Al", 0.8393, 0.412, 0.6438], ["Al", 0.2431, 0.2827, 0.3169], ["N", 0.2886, 0.2196, 0.3799], ["O", 0.0987, 0.766, 0.2708], ["Al", 0.1115, 0.9438, 0.2787], ["O", 0.0239, 0.4153, 0.7637], ["O", 0.3149, 0.015, 0.5582], ["O", 0.3441, 0.7908, 0.6768], ["O", 0.7049, 0.8486, 0.3308], ["N", 0.1241, 0.3061, 0.6521], ["Al", 0.7897, 0.9232, 0.3944], ["N", 0.8909, 0.1171, 0.7287], ["Al", 0.7306, 0.0733, 0.5839], ["O", 0.4151, 0.7179, 0.7906], ["H", 0.3527, 0.1497, 0.2575], ["H", 0.8385, 0.4598, 0.2082], ["H", 0.1594, 0.4746, 0.2347], ["H", 0.3089, 0.0306, 0.2133], ["H", 0.103, 0.1761, 0.9122], ["H", 0.7713, 0.9654, 0.8363], ["H", 0.3841, 0.8844, 0.9064], ["H", 0.0651, 0.8926, 0.8924]]}, "definitions": "The barrier for holes is the channel's valence edge less the insulator's, and that for electrons is the insulator's conduction edge less the channel's. By our own rule, the glass's valence edge passes over one filled level for every 20 anions, which in oxides usually puts it 0.2 to 0.7 eV under the highest, and with nitrogen can put it further. Its conduction edge passes over up to as many empty levels that are spread over fewer than ten atoms.", "run_times": ["r²SCAN and HSE06 on the channel in our DFT code, 2 runs (3 to 12 atoms): 22 to 28 s each on 16 vCPUs (AMD EPYC, Intel Xeon).", "melt, quench and vibrations of the glass with PET-MAD, 6 runs (123 atoms): 2,243 to 3,190 s each on 4 vCPUs (AMD EPYC).", "r²SCAN relaxation of the glass in our DFT code, 6 runs (123 atoms): 158 to 555 s each on 16 vCPUs (AMD EPYC).", "levels of the glass in our DFT code, once with HSE06 and twice with dielectric-dependent PBE0, 6 runs (123 atoms): 142 to 450 s each on 16 vCPUs (AMD EPYC, Intel Xeon).", "melt and quench of the film with PET-MAD, 16 runs (152 atoms): 901 to 2,633 s each on 4 vCPUs (AMD EPYC, Intel Xeon).", "relaxation of the sheet on the film with PET-MAD and D3, 16 runs (188 atoms): 543 to 1,011 s each on 4 vCPUs (AMD EPYC).", "r²SCAN+rVV10 relaxation of the stack in our DFT code, 16 runs (188 atoms): 51 to 199 s each on 16 vCPUs (AMD EPYC, Intel Xeon)."]}